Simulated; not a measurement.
{"formula": "Co2Ni6Cu3", "space_group": "R-3m", "property": "magnetic ground state among collinear orders", "method": {"name": "r²SCAN", "program": "dft", "known_error": "On metals of V to Ni other than oxides and halides in our tests, it told rightly whether a magnet has a net moment or is an antiferromagnet in 82 of 96, made strong magnets' net moments 14% too large on average, and gave moments to 13 of 22 that have no magnetic order. Its competing phases and elements may have used any of our builds. Put on one zero, their energies agreed within 0.13 meV per atom in nine of ten, but about one magnetic run in fifty ended in another state."}, "notes": ["The moments are spins alone, and a site's is that within a sphere whose radius is about 0.4 of its atom's shortest bond.", "A label such as Ni1 counts that element's sites, in the structure's order.", "Moments that are too large can reverse the polarisation's sign, as they do in iron.", "r²SCAN puts the magnetic metals Cr, Fe and Co too low in energy beside many of their compounds, so one that has been made can seem unstable, most of all where that element is among its competing phases.", "In our tests r²SCAN made most magnetic metals' net moments too large, a few by over half. A weak moment can be several times too large, and even a large one may not be real."], "caution": "Some of these results are doubtful; see the notes after them.", "structure": {"cell": {"a": 2.469, "c": 67.196}, "sites": [["Co", "6c", 0, 0, 0.4549], ["Ni", "6c", 0, 0, 0.0918], ["Ni", "6c", 0, 0, 0.1818], ["Ni", "6c", 0, 0, 0.3638], ["Cu", "3a", 0, 0, 0], ["Cu", "6c", 0, 0, 0.2724]], "relaxed_in": "r²SCAN", "starting_structure": "a calculated one from the Alexandria database"}, "values": {"magnetic_order": "ferromagnetic", "kind_of_order_is_decided_in_this_method": false, "net_moment_μB_per_formula_unit": 7.22, "magnetisation_T": 0.71, "site_moments_μB": {"Co": 2.0, "Ni1": 0.73, "Ni2": 0.78, "Ni3": 0.39}, "spin_polarisation_at_fermi_level_percent": -58, "list_of_orders": [{"order": "spins opposed in none of the Co–Ni1 pairs at 2.46 Å, none of the Ni2–Ni2 pairs at 2.47 Å and all of the Ni1–Ni1 pairs at 12.34 Å", "energy_meV_per_magnetic_atom": -2.4}, {"order": "parallel spins", "energy_meV_per_magnetic_atom": 0}, {"order": "parallel spins on Co, Ni1 and Ni2 with Ni3 opposed", "energy_meV_per_magnetic_atom": 0.5}]}, "ground_state": {"method": "r²SCAN", "program": "dft", "energy_above_hull_meV_per_atom": 34}, "notes_on_the_results": {"notes": ["By their coarse meshes of k-points, the list's energies can be several meV off.", "The polarisation is averaged over about 0.1 eV, and is negative since it favours the minority spin.", "The magnetic order is undecided, since the lowest states are too close to rank with confidence. One of them has opposed spins and no net moment, and the values are for another.", "No state is clearly lower than this one, of those found from 34 collinear starts. The list's distances and energies, per magnetic atom, are from rougher runs with fewer k-points, on the structure relaxed from parallel spins. With the full k-points, and relaxed only where that promised a gain, the best other state lies 0.1 meV per magnetic atom lower. That is so slight that parallel spins are shown by convention. The list leaves out further states, from +12.7 up. The atoms that count as magnetic here are all of the Co and 2/3 of the Ni."]}}